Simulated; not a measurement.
{"formula": "GeO2", "space_group": "Cc", "property": "orbital make-up of the electronic states", "method": {"name": "r²SCAN, with Löwdin's projections of the states", "program": "our DFT code", "known_error": "In our tests on 61 crystals, our DFT code and VASP agreed within 0.05 eV on a centre and 1 point on a share nine times in ten, but another choice of orbitals often changes a share by 10 to 60% of itself, and typically moves a centre by 0.1 eV, or by 0.3 for an early metal's d and 0.7 for a metal's p."}, "notes": ["Our DFT code projects the states on free atoms' orbitals, made orthogonal by Löwdin's method, and our own script averages over energy, so counts and shares are approximate.", "A shell's centre is the mean energy of the middle 80% of its filled states, over all its element's atoms, and its marks are the means around their 10% and 90% points. Its count includes its share of the bonds, so a formally empty shell has one too.", "What a shell has below the lowest energy that is counted, as in the 2s bands of N, O and F, is left out, so its count can be short.", "Energies are from the valence-band top, and states are counted down to −12 eV, or −17 for Ge 4s. A shell may have gaps between its marks, so its centre is a mean and needn't be a level. Weight in a distant band can pull a mark far out, and the centre too.", "The shares of the highest filled and the lowest empty state are means over any states that are degenerate with them. Those within 0.3 eV can differ, since a flatter band nearby can outweigh that state.", "The rest of the states lies in shells that aren't named, such as most elements' outer s, or in no orbital, as between the atoms.", "The remaining notes are on the crystal's structure and ground state.", "The gap in r²SCAN is typically 20 to 30% too narrow, by our tests."], "values": {"filled_shells": {"Ge 4s": {"electrons_per_atom": 0.5, "centre_eV": -7.22, "lower_mark_eV": -8.6, "upper_mark_eV": -4.4}, "Ge 4p": {"electrons_per_atom": 0.9, "centre_eV": -3.71, "lower_mark_eV": -6.0, "upper_mark_eV": -1.5}, "O 2p": {"electrons_per_atom": 5.0, "centre_eV": -1.87, "lower_mark_eV": -5.8, "upper_mark_eV": -0.3}}, "shares_within_0.3_eV_of_the_valence_band_top_percent": {"O 2p": 98, "the rest": 1}, "shares_within_0.3_eV_of_the_conduction_band_bottom_percent": {"Ge 4s": 56, "O 2p": 19, "Ge 4p": 3, "the rest": 22}, "shares_of_the_highest_filled_state_percent": {"O 2p": 99, "the rest": 1}, "shares_of_the_lowest_empty_state_percent": {"Ge 4s": 59, "O 2p": 18, "the rest": 23}}, "structure": {"cell": {"a": 5.12, "b": 8.881, "c": 8.526, "beta": 91.7}, "sites": [["Ge", "4a", 0, 0.1197, 0], ["Ge", "4a", 0.0051, 0.2192, 0.627], ["O", "4a", 0.3322, 0.1265, 0.0503], ["O", "4a", 0.3347, 0.2683, 0.6339], ["O", "4a", 0.404, 0.3148, 0.3158], ["O", "4a", 0.4158, 0.43, 0.0037]], "relaxed_in": "r²SCAN", "starting_structure": "a calculated one from the Alexandria database"}, "ground_state": {"method": "r²SCAN", "program": "our DFT code", "energy_above_hull_meV_per_atom": 90, "magnetic_order": "none"}, "notes_on_the_results": {"notes": ["The remaining notes are on the crystal's structure and ground state.", "The crystal lies 90 meV per atom above another structure of this formula, one from the Materials Project in space group P4_2/mnm."]}, "run_times": {"this_property": ["Our DFT code, r²SCAN single point with density of states (12 atoms, 108 k-points, 1,183-point k-mesh for the density of states): 38 s on 16 vCPUs (AMD EPYC)."]}}